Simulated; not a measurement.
{"material": "amorphous SiO₂/largely crystalline HfO₂ with an oxide layer of 50% Be and 50% Ge", "family": "dipole layers between amorphous silica and largely crystalline hafnia", "design": {"dopant": "Be", "codopant": "Ge", "share": 50}, "added_cations_1e14_per_cm2": {"Be": 3.63, "Ge": 3.63}, "method": "Learned potentials made this structure. NEP89 quenched the two films, and PET-MAD relaxed them, and then, with every mass set to 25 u, melted the middle of the stack at 5000 K, held it at 3200 K for 4.5 ps, cooled it to 1400 K in 9 ps and then to 100 K, and relaxed it. r²SCAN at 500 eV (PAW, Γ point, dipole correction) then relaxed it for up to 12 steps, towards 0.12 eV/Å. Atoms tagged 0 stayed where the potentials put them, and those tagged 2 moved as one body. The undoped stacks' and crystalline oxides' values were calculated beforehand in the DFT code, with the same PAW files. A threshold shift is the vacuum step of a blank, which is the same stack with a layer of HfO₂, less this stack's.", "check_against_measurements": "This method missed its check: for six elements, differences between mean shifts were 0.32 V off, where 0.25 was allowed and predicting no change gives 0.44. That supports a large change's direction, and not its size. The other quantities are unchecked. No measured shift was compared for Be. No measured shift was compared for Ge.", "limits": "There is no silicon channel, gate metal or fixed charge, and the layer was put at the interface by hand. The potentials have no explicit long-range electrostatics. PET-MAD's energies favour large dipoles more than r²SCAN's do, so it probably exaggerates differences between layers. The slab's free faces can set its gap. The melt's height is fixed by an assumed volume for each oxide, which the added thickness mostly repeats.", "note": "This is one small glass. Its step scatters from glass to glass by 0.6 to 1.2 V, depending on the layer, so only the mean of many is a prediction. A state's shares are as the DFT code divides it among the atoms, and another division would give other shares.", "zero_of_the_shifts": "The blank only adds HfO₂ to HfO₂, which should shift nothing, yet its vacuum step lies 0.26 ± 0.05 V from that of the stack with no layer, for an unknown cause. So the zero of these shifts is unsure by about that much, and those from the blank were mostly more negative than the measured ones.", "threshold_shift_of_all_cells_V": {"mean": 0.158, "standard_error": 0.072, "cells": 126, "mean_from_the_stack_with_no_layer": 0.423}, "r2SCAN": {"vacuum_step_hafnia_less_silica_eV": -1.115, "slab_gap_eV": 4.237, "highest_filled_state_shares": {"O": 0.94, "Si": 0.0, "Hf": 0.06, "Ge": 0.0, "Be": 0.0}, "lowest_empty_state_shares": {"O": 0.4, "Si": 0.0, "Hf": 0.59, "Ge": 0.01, "Be": 0.0}, "threshold_shift_V": -0.493, "largest_force_left_eV_per_angstrom": 0.112, "dopants": {"Be": {"effective_coordination_number": 2.88, "oxygen_bond_angstrom": 1.532, "share_of_its_oxygens_on_Si": 0.7, "share_of_its_oxygens_on_Hf": 0.3}, "Ge": {"effective_coordination_number": 3.97, "oxygen_bond_angstrom": 1.753, "share_of_its_oxygens_on_Si": 0.47, "share_of_its_oxygens_on_Hf": 0.47}}, "Si_O_Si_bridges": 38, "oxygens_on_one_Si": 20, "O_O_bonds": 0}, "structure_from_the_learned_potentials": {"cell_angstrom": [10.5, 10.5, 28.0], "elements": "O O O Si O Si O Si O O O Si Si O Si O Si O O Si O O O Si Si O O O Si Si O Si O Si O Si O Si O Si O O Si O Si O O O O Si O O O O O O O O O O Si O Si O Si O O O O O Si O Hf Hf O Hf O O O O O O Hf O Hf Hf O Hf O Hf O O O O O Hf Hf Hf O O Hf O Hf O O O O Hf Hf O O O Hf O O O Hf O O Hf O O O Hf O O O O O O Hf O Hf O O O Hf O O Hf O O Hf O O O Ge O O Be Ge O O O O O Be Ge Ge O Be Be O O", "tags": "11101001101000111110100100000011100101010110010010110101001111001000111022211212212212111122111211121212112121212212112221222121211121221212122111111111111111111111", "positions_angstrom": [[2.807, 5.812, 9.878], [3.387, 1.792, 11.986], [4.318, 0.745, 9.685], [3.048, 6.274, 8.337], [5.433, 6.305, 10.206], [3.704, 4.766, 5.872], [3.866, 1.414, 7.382], [4.109, 2.154, 13.39], [10.362, 0.524, 11.73], [5.513, 8.206, 5.257], [6.987, 7.523, 15.508], [8.765, 9.824, 6.19], [5.03, 0.634, 8.199], [2.208, 0.648, 5.433], [2.021, 8.5, 11.468], [3.914, 0.986, 14.444], [5.643, 7.332, 8.897], [7.938, 9.969, 11.339], [8.559, 1.485, 9.74], [8.962, 6.721, 6.381], [3.482, 7.762, 11.501], [8.94, 5.704, 7.66], [10.147, 10.12, 5.345], [3.457, 5.129, 13.727], [7.987, 1.631, 8.176], [7.657, 6.452, 5.41], [0.04, 3.918, 8.818], [5.44, 9.821, 7.307], [5.764, 9.775, 5.7], [8.961, 4.293, 8.457], [7.98, 1.498, 13.318], [8.236, 0.346, 14.353], [0.796, 1.272, 9.152], [3.611, 1.467, 5.782], [2.461, 5.691, 5.269], [6.281, 8.977, 15.84], [8.666, 0.412, 7.379], [8.546, 2.887, 15.825], [1.766, 6.825, 7.516], [0.831, 10.145, 9.028], [6.324, 6.992, 7.454], [8.294, 4.565, 9.886], [3.823, 2.174, 10.437], [6.371, 1.542, 8.249], [6.106, 6.777, 5.849], [0.185, 2.198, 17.802], [8.414, 3.063, 7.527], [5.112, 5.533, 5.446], [1.837, 9.357, 10.088], [1.471, 6.856, 5.906], [6.34, 8.611, 9.524], [9.856, 9.697, 9.553], [4.819, 0.511, 5.105], [4.025, 5.259, 12.206], [8.879, 8.308, 6.786], [5.104, 3.133, 10.458], [3.632, 4.993, 7.492], [3.628, 3.132, 5.459], [9.719, 5.252, 12.449], [0.017, 3.047, 11.146], [9.163, 0.218, 10.634], [9.308, 9.725, 13.846], [1.202, 9.896, 5.852], [1.726, 8.403, 5.372], [3.963, 6.275, 10.944], [1.096, 9.805, 7.456], [4.09, 7.516, 8.535], [7.354, 10.024, 5.373], [7.41, 3.579, 14.862], [2.472, 2.944, 9.879], [0.847, 2.805, 9.736], [10.402, 6.494, 5.639], [4.139, 9.416, 22.461], [9.396, 9.411, 22.473], [5.286, 0.663, 22.895], [3.177, 9.675, 18.742], [6.913, 10.087, 14.822], [0.359, 2.411, 21.076], [10.027, 7.109, 14.306], [5.611, 5.915, 21.076], [5.282, 4.166, 22.89], [9.027, 7.405, 18.179], [4.135, 5.913, 22.46], [8.142, 2.412, 20.89], [2.933, 9.826, 15.12], [1.477, 0.663, 21.358], [9.43, 4.331, 18.679], [9.081, 7.282, 16.02], [1.896, 9.465, 12.852], [0.176, 0.337, 16.891], [0.362, 9.413, 21.078], [8.137, 5.915, 20.889], [1.544, 4.05, 19.261], [4.25, 3.76, 18.976], [0.31, 6.233, 16.767], [1.471, 7.662, 21.354], [5.748, 2.52, 18.322], [2.627, 2.42, 18.723], [2.722, 5.904, 17.562], [2.845, 0.668, 22.834], [6.159, 5.151, 15.872], [0.039, 7.658, 22.888], [4.135, 5.942, 18.929], [5.281, 7.664, 22.892], [7.72, 2.651, 17.244], [4.129, 7.924, 18.912], [8.1, 0.664, 22.851], [7.811, 5.818, 18.67], [4.136, 2.413, 22.463], [9.427, 0.303, 18.607], [2.884, 5.91, 20.871], [6.924, 7.596, 19.381], [1.473, 4.161, 21.356], [2.89, 9.424, 20.873], [2.272, 10.422, 16.92], [5.617, 9.416, 21.081], [8.835, 2.292, 18.93], [4.564, 5.708, 14.747], [2.842, 4.164, 22.829], [9.393, 2.409, 22.473], [0.356, 5.91, 21.073], [9.558, 9.201, 16.578], [8.096, 7.664, 22.846], [6.727, 4.164, 21.372], [0.038, 4.16, 22.89], [6.979, 1.075, 19.225], [2.889, 2.411, 20.872], [5.129, 3.408, 16.416], [2.842, 7.665, 22.823], [8.991, 1.247, 15.601], [8.153, 9.166, 18.625], [8.046, 5.548, 16.619], [9.391, 5.909, 22.472], [5.779, 5.782, 17.739], [8.095, 4.162, 22.846], [8.145, 9.421, 20.89], [0.568, 4.266, 17.407], [0.043, 0.66, 22.893], [6.91, 3.97, 19.312], [6.731, 0.664, 21.375], [1.774, 0.627, 19.318], [5.616, 2.414, 21.082], [6.726, 7.664, 21.373], [5.593, 2.692, 13.035], [9.911, 3.707, 15.828], [0.852, 7.396, 11.724], [0.34, 10.339, 13.269], [3.41, 3.497, 14.206], [1.024, 0.415, 14.783], [6.052, 3.275, 11.606], [0.424, 6.328, 13.075], [2.406, 3.19, 16.809], [7.519, 3.64, 12.094], [2.063, 8.068, 15.613], [1.541, 8.352, 18.494], [6.731, 9.438, 17.325], [7.018, 9.183, 10.611], [9.07, 4.052, 11.389], [1.704, 7.275, 17.104], [4.675, 9.036, 15.686], [3.635, 3.312, 15.915], [7.186, 2.799, 13.448], [1.925, 5.649, 13.749], [4.261, 1.078, 18.464]]}, "structure_after_r2SCAN": {"cell_angstrom": [10.5, 10.5, 28.0], "elements": "O O O Si O Si O Si O O O Si Si O Si O Si O O Si O O O Si Si O O O Si Si O Si O Si O Si O Si O Si O O Si O Si O O O O Si O O O O O O O O O O Si O Si O Si O O O O O Si O Hf Hf O Hf O O O O O O Hf O Hf Hf O Hf O Hf O O O O O Hf Hf Hf O O Hf O Hf O O O O Hf Hf O O O Hf O O O Hf O O Hf O O O Hf O O O O O O Hf O Hf O O O Hf O O Hf O O Hf O O O Ge O O Be Ge O O O O O Be Ge Ge O Be Be O O", "tags": "11101001101000111110100100000011100101010110010010110101001111001000111022211212212212111122111211121212112121212212112221222121211121221212122111111111111111111111", "positions_angstrom": [[2.792, 5.798, 9.864], [3.342, 1.75, 11.926], [4.305, 0.724, 9.672], [3.048, 6.274, 8.337], [5.426, 6.279, 10.188], [3.704, 4.766, 5.872], [3.866, 1.414, 7.382], [4.063, 2.107, 13.326], [10.355, 0.505, 11.685], [5.513, 8.206, 5.257], [6.944, 7.492, 15.368], [8.765, 9.824, 6.19], [5.03, 0.634, 8.199], [2.208, 0.648, 5.433], [2.003, 8.458, 11.427], [3.876, 0.947, 14.386], [5.642, 7.319, 8.898], [7.932, 9.946, 11.331], [8.548, 1.476, 9.735], [8.962, 6.721, 6.381], [3.468, 7.732, 11.485], [8.94, 5.704, 7.66], [10.147, 10.12, 5.345], [3.405, 5.08, 13.663], [7.987, 1.631, 8.176], [7.657, 6.452, 5.41], [0.04, 3.918, 8.818], [5.44, 9.821, 7.307], [5.764, 9.775, 5.7], [8.961, 4.293, 8.457], [7.972, 1.465, 13.218], [8.195, 0.299, 14.249], [0.774, 1.259, 9.146], [3.611, 1.467, 5.782], [2.461, 5.691, 5.269], [6.229, 8.937, 15.693], [8.666, 0.412, 7.379], [8.498, 2.821, 15.714], [1.766, 6.825, 7.516], [0.814, 10.134, 9.022], [6.324, 6.992, 7.454], [8.268, 4.562, 9.866], [3.791, 2.158, 10.393], [6.371, 1.542, 8.249], [6.106, 6.777, 5.849], [0.134, 2.152, 17.687], [8.414, 3.063, 7.527], [5.112, 5.533, 5.446], [1.826, 9.33, 10.059], [1.471, 6.856, 5.906], [6.332, 8.597, 9.524], [9.837, 9.676, 9.529], [4.819, 0.511, 5.105], [4.007, 5.211, 12.159], [8.879, 8.308, 6.786], [5.058, 3.132, 10.405], [3.632, 4.993, 7.492], [3.628, 3.132, 5.459], [9.648, 5.254, 12.386], [-0.019, 3.022, 11.135], [9.142, 0.196, 10.609], [9.273, 9.675, 13.762], [1.202, 9.896, 5.852], [1.726, 8.403, 5.372], [3.954, 6.25, 10.923], [1.096, 9.805, 7.456], [4.09, 7.516, 8.535], [7.354, 10.024, 5.373], [7.357, 3.513, 14.759], [2.444, 2.936, 9.85], [0.823, 2.79, 9.732], [10.402, 6.494, 5.639], [4.08, 9.356, 22.324], [9.337, 9.351, 22.336], [5.227, 0.603, 22.758], [3.128, 9.613, 18.619], [6.849, 10.047, 14.666], [0.301, 2.351, 20.94], [10.0, 7.106, 14.209], [5.552, 5.855, 20.939], [5.223, 4.105, 22.753], [8.95, 7.355, 18.046], [4.076, 5.852, 22.324], [8.083, 2.351, 20.753], [2.88, 9.764, 15.006], [1.418, 0.603, 21.222], [9.374, 4.287, 18.54], [9.018, 7.247, 15.908], [1.858, 9.414, 12.807], [0.143, 0.271, 16.84], [0.304, 9.352, 20.941], [8.078, 5.854, 20.752], [1.488, 3.994, 19.129], [4.193, 3.69, 18.852], [0.243, 6.186, 16.643], [1.413, 7.601, 21.218], [5.687, 2.449, 18.203], [2.563, 2.361, 18.59], [2.652, 5.834, 17.431], [2.787, 0.607, 22.697], [6.107, 5.074, 15.774], [-0.02, 7.597, 22.751], [4.061, 5.868, 18.803], [5.223, 7.603, 22.755], [7.665, 2.596, 17.126], [4.048, 7.844, 18.797], [8.041, 0.603, 22.715], [7.748, 5.767, 18.538], [4.077, 2.352, 22.326], [9.364, 0.258, 18.513], [2.826, 5.849, 20.735], [6.859, 7.55, 19.24], [1.414, 4.101, 21.219], [2.832, 9.364, 20.736], [2.245, 10.353, 16.807], [5.558, 9.356, 20.944], [8.782, 2.255, 18.811], [4.5, 5.661, 14.688], [2.783, 4.104, 22.692], [9.335, 2.348, 22.336], [0.298, 5.85, 20.936], [9.506, 9.155, 16.487], [8.038, 7.603, 22.709], [6.668, 4.103, 21.235], [-0.02, 4.1, 22.754], [6.92, 1.003, 19.096], [2.83, 2.35, 20.735], [5.072, 3.336, 16.307], [2.784, 7.605, 22.687], [8.927, 1.177, 15.515], [8.078, 9.128, 18.494], [7.988, 5.496, 16.488], [9.332, 5.849, 22.335], [5.72, 5.709, 17.631], [8.037, 4.102, 22.709], [8.087, 9.36, 20.754], [0.511, 4.221, 17.271], [-0.016, 0.6, 22.756], [6.87, 3.895, 19.177], [6.672, 0.604, 21.239], [1.696, 0.558, 19.172], [5.557, 2.353, 20.945], [6.668, 7.604, 21.236], [5.551, 2.625, 12.963], [9.86, 3.644, 15.699], [0.836, 7.347, 11.644], [0.305, 10.306, 13.218], [3.361, 3.449, 14.117], [0.979, 0.389, 14.721], [6.004, 3.251, 11.551], [0.39, 6.296, 12.999], [2.35, 3.136, 16.684], [7.465, 3.612, 12.035], [2.022, 8.005, 15.484], [1.482, 8.299, 18.354], [6.676, 9.41, 17.175], [7.017, 9.13, 10.63], [9.026, 4.016, 11.36], [1.649, 7.215, 16.969], [4.625, 8.976, 15.547], [3.586, 3.243, 15.808], [7.14, 2.739, 13.359], [1.869, 5.579, 13.667], [4.199, 1.014, 18.348]]}, "run_times": ["melt and quench of 2 cells with the learned potential PET-MAD, 64 runs (164 atoms): 3,076 to 6,267 s each on 4 vCPUs (AMD EPYC).", "r²SCAN relaxation, 128 runs (164 atoms): 103 to 547 s each on 16 vCPUs (AMD EPYC, Intel Xeon).", "HSE06 single point, 4 runs (164 atoms): 415 to 1,285 s each on 16 vCPUs (AMD EPYC, Intel Xeon)."]}